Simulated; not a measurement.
{"formula": "InP", "space_group": "F-43m", "property": "the band gap in LAK, TASK, mTASK or HLE17, semilocal stand-ins for a hybrid", "method": {"name": "a meta-GGA made for gaps, starting from the crystal as relaxed in r²SCAN+rVV10", "program": "VASP 6.6.1", "settings": {"functional": "LAK"}, "run_in": "LAK", "in_general": "Each meta-GGA is self-consistent on the ground state's structure and magnetic order, without spin–orbit coupling. In our tests against measured gaps, mean errors for s–p semiconductors and wide-gap insulators were: TASK +0.1 and −0.5 eV, mTASK +0.4 and +0.5, LAK −0.2 and −2.4, HLE17 −0.3 and −1.7, and r²SCAN −0.6 and −2.5. All were low for oxides with empty d shells, and TASK averaged −0.7 in oxides and fluorides. VASP gives the levels, and our own scripts find the band edges. Any check in GPAW calls Libxc through a wrapper of our own for LAK and HLE17, and makes some of its PAW files afresh."}, "values": {"band_gap_in_LAK_in_eV": 1.6, "excess_of_the_least_direct_gap_over_the_band_gap_in_LAK_in_eV": 0}, "structure": {"cell": {"a": 5.886}, "sites": [["In", "4a", 0, 0, 0], ["P", "4c", 0.25, 0.25, 0.25]], "relaxed_in": "r²SCAN+rVV10", "starting_structure": "a measured one from the Crystallography Open Database"}, "notes_on_the_results": {"notes": ["Band gap in LAK, by VASP, on the structure that r²SCAN+rVV10 gave: 1.60 eV, direct, at Γ.", "Band gap in r²SCAN+rVV10 itself, by our DFT code in the ground state: 1.06 eV, direct, at Γ."]}, "run_times": {"this_calculation": ["VASP, LAK ground state and band-edge search (2 atoms, 6×6×6 k-mesh): 44 s on 16 vCPUs (AMD EPYC)."]}}